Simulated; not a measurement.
{"formula": "Ca3GeSi2O9", "space_group": "P-1", "property": "electronic permittivity and Born charges", "method": {"name": "HSE06 perturbation theory, with the ions held, on the structure from r²SCAN", "program": "dft", "known_error": "In our tests of HSE06 on 19 crystals without moments, the electronic permittivity was typically 2% from the measured one, and at worst 35% too low."}, "notes": ["The indices and the reflectance, at normal incidence, hold well below the gap and above the vibrations, and the polarisability is by Clausius and Mossotti's relation. A single permittivity is a mean over directions, and the single index and the reflectance follow from the mean electronic permittivity. The principal indices are listed lowest first, and the birefringence is their spread.", "Tensors have x along a and y in the plane of a and b, and a Born tensor is that of the atom at its site's listed position, with a row for each direction of the field. An element's sites are numbered in the structure's order.", "The structure's stability wasn't tested in HSE06.", "The remaining notes are on the crystal's structure and ground state.", "The gap in r²SCAN is typically 20 to 30% too narrow, by our tests."], "structure": {"cell": {"a": 7.141, "b": 7.398, "c": 7.987, "alpha": 103.35, "beta": 95.09, "gamma": 90.45}, "sites": [["Ca", "2i", 0.0323, 0.2564, 0.0067], ["Ca", "2i", 0.2659, 0.9206, 0.7099], ["Ca", "2i", 0.2668, 0.4319, 0.7074], ["Ge", "2i", 0.2279, 0.109, 0.3183], ["Si", "2i", 0.2265, 0.5522, 0.3191], ["Si", "2i", 0.4436, 0.7722, 0.1017], ["O", "2i", 0.0228, 0.0333, 0.1874], ["O", "2i", 0.0334, 0.5671, 0.2013], ["O", "2i", 0.238, 0.1259, 0.5347], ["O", "2i", 0.2305, 0.6358, 0.5229], ["O", "2i", 0.2738, 0.3306, 0.2801], ["O", "2i", 0.2989, 0.7237, 0.9304], ["O", "2i", 0.3323, 0.2362, 0.9064], ["O", "2i", 0.4024, 0.6383, 0.2368], ["O", "2i", 0.4158, 0.9874, 0.2156]], "relaxed_in": "r²SCAN", "starting_structure": "a calculated one from the Materials Project"}, "values": {"electronic_permittivity": 2.69, "refractive_index": 1.64, "principal_refractive_indices": [1.629, 1.641, 1.651], "birefringence": 0.021, "reflectance_below_the_gap": 0.059, "electronic_polarisability_Å3_per_formula_unit": 17.6, "electronic_permittivity_tensor": [[2.67, -0.01, 0.02], [-0.01, 2.69, 0], [0.02, 0, 2.71]], "born_charges_e": [{"site": "Ca1", "mean": 2.38, "tensor": [[2.37, 0.01, 0.05], [-0.02, 2.37, -0.02], [-0.01, 0.01, 2.4]]}, {"site": "Ca2", "mean": 2.38, "tensor": [[2.38, 0.14, 0.02], [0.12, 2.48, 0], [0.05, -0.15, 2.29]]}, {"site": "Ca3", "mean": 2.36, "tensor": [[2.29, -0.15, 0.05], [-0.12, 2.42, -0.01], [0.03, 0.14, 2.36]]}, {"site": "Ge", "mean": 3.12, "tensor": [[2.99, -0.16, 0.01], [-0.15, 3.23, 0.05], [-0.04, 0.03, 3.16]]}, {"site": "Si1", "mean": 3.14, "tensor": [[2.92, 0.18, 0.04], [0.07, 3.31, 0.04], [-0.05, -0.08, 3.18]]}, {"site": "Si2", "mean": 3.13, "tensor": [[3.18, -0.09, -0.04], [0.05, 3.12, -0.03], [0.35, 0.08, 3.08]]}, {"site": "O1", "mean": -1.84, "tensor": [[-2.08, -0.1, -0.33], [-0.16, -1.65, -0.16], [-0.21, -0.08, -1.78]]}, {"site": "O2", "mean": -1.86, "tensor": [[-2.1, 0.11, -0.34], [0.2, -1.67, 0.17], [-0.26, 0.11, -1.79]]}, {"site": "O3", "mean": -1.71, "tensor": [[-1.18, 0.01, -0.03], [0.02, -1.73, 0.18], [-0.03, 0.14, -2.23]]}, {"site": "O4", "mean": -1.81, "tensor": [[-1.23, -0.01, 0.01], [0, -1.79, -0.19], [0.02, -0.15, -2.42]]}, {"site": "O5", "mean": -1.86, "tensor": [[-1.16, 0, -0.06], [0.09, -3.05, -0.07], [-0.09, 0.02, -1.38]]}, {"site": "O6", "mean": -1.82, "tensor": [[-1.78, 0.01, -0.28], [-0.01, -1.55, -0.04], [-0.44, -0.05, -2.13]]}, {"site": "O7", "mean": -1.87, "tensor": [[-2.49, 0.05, 0.07], [0.04, -1.6, 0.04], [0.09, -0.01, -1.53]]}, {"site": "O8", "mean": -1.86, "tensor": [[-2.05, -0.48, 0.42], [-0.6, -1.94, 0.73], [0.32, 0.55, -1.6]]}, {"site": "O9", "mean": -1.86, "tensor": [[-2.04, 0.46, 0.41], [0.47, -1.94, -0.68], [0.26, -0.55, -1.59]]}]}, "ground_state": {"method": "r²SCAN", "program": "dft", "energy_above_hull_meV_per_atom": 10, "magnetic_order": "none"}, "run_times": {"this_property": ["HSE06 single point (30 atoms, 8 k-points): 25 s on 16 vCPUs (Intel Xeon).", "HSE06 DFPT permittivity and Born charges with their ground state (30 atoms, 8 k-points, further k-points of its own for the field's response): 4.1 min on 16 vCPUs (Intel Xeon).", "Together these used 72 vCPU-minutes."]}}